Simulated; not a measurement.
{"material": "amorphous Ge₂₅Si₉Se₅₀Te₁₆", "family": "selector and phase-change alloys", "design": {"base": "Se", "second": "Ge", "second_percent": 25, "third": "Si", "third_percent": 9, "fourth": "Te", "fourth_percent": 16}, "nominal_atomic_percent": {"Ge": 25.0, "Se": 50.0, "Si": 9.0, "Te": 16.0}, "method": "One cell of this glass, which learned potentials quenched from the melt and DFT then relaxed. One cell's values scatter about the glass's. The melts were cooled under a load, which was chosen to bring six trial glasses near their measured densities. So fast a quench leaves more disorder than a real glass has, and the composition may really crystallise or unmix. VASP then calculated the cells in r²SCAN+rVV10 at one k-point, without spin. A cell counts as relaxed if no force is over 0.15 eV/Å. A learned potential proposes how the ions follow a strain or a field, and directions in which it slides are pinned. That can leave one cell's modulus a fifth too high. The moduli are Voigt's averages, an upper bound. Neighbours are counted within 0.4 Å of the sum of their covalent radii but not across four-membered rings, and their means are over the atoms. The mean bond length averages each kind of bond's median. The formation energy is from the elements' crystals and molecules, whose runs had their own cutoff and k-meshes, with no correction. The electrons' responses are plain r²SCAN's. The spectrum is of independent electrons on a finer mesh, with the empty bands raised by HSE06's shift. Tauc's line is fitted where α is 100,000 to 400,000 per cm. The index is at 1550 nm, from that spectrum alone. The index leaves out the defects' absorption, below the Tauc gap or under 0.25 eV in r²SCAN. A nearly gapless cell's index can be a fifth from the others'.", "check_against_measurements": {"summary": "Against measurements on chalcogenide films and glasses, this method's mean error, and its root-mean-square error in a change, were: density 3% low and 4% (32 cases, and 1 with no value); Young's modulus 14% low and 20% (32 cases); index 7% high and 11% (18 cases); dielectric constant κ 4% high and 24% (8 cases, and 2 with no value); Tauc gap 22% low and 29% (27 cases). Over amorphous materials of all sorts, they were 1% high and 2% for 50 bond lengths, and 1% high and 13% for 53 coordination numbers. Between like materials the Tauc gap did no better than predicting no change. There were too few cases to judge dielectric constant κ. No formation energy or thermal conductivity was compared.", "properties": {"density": {"bar": "met", "least_change_taken_as_resolved": "10%"}, "Young's modulus": {"bar": "missed, with an error in a change of 20%, against a bar of 13% and 44% for predicting no change", "least_change_taken_as_resolved": "22%"}, "refractive index": {"bar": "missed, with an error in a change of 11%, against a bar of 3.5% and 22% for predicting no change", "least_change_taken_as_resolved": "13%"}, "mean bond length": {"bar": "missed, with an error in a change of 2.7% among films, against a bar of 2% and 22% for predicting no change", "least_change_taken_as_resolved": "4%"}, "mean coordination number": {"bar": "missed, with an error in a change of 13% (15% among films), against a bar of 10% and 69% for predicting no change", "least_change_taken_as_resolved": "17%"}}, "failed": {"Tauc gap, between like materials": "an error in a change of 29%, against a bar of 9% and 24% for predicting no change"}}, "atoms_in_the_cell": {"Ge": 25, "Se": 50, "Si": 9, "Te": 16}, "density_g_per_cm3": 4.373, "youngs_modulus_gpa": 20.041, "mean_coordination": 2.7, "mean_bond_length_angstrom": 2.431, "formation_energy_ev_per_atom": -0.18, "bulk_modulus_gpa": 14.547, "shear_modulus_gpa": 7.888, "failures": [], "structure_from_the_learned_potential": {"cubic_cell_side_angstrom": 14.404, "positions_angstrom": {"Ge": [[5.157, 6.306, 2.823], [8.136, 11.284, 4.174], [2.244, 6.899, 1.485], [1.976, 3.353, 1.235], [6.334, 13.476, 2.239], [11.694, 4.451, 4.939], [12.967, 12.514, 7.094], [7.047, 5.281, 1.463], [3.857, 7.695, 6.235], [0.731, 11.317, 2.462], [10.892, 9.911, 5.64], [5.54, 8.762, 9.198], [5.026, 2.541, 4.082], [8.137, 7.231, 0.251], [10.686, 1.047, 8.574], [13.691, 1.692, 6.496], [5.626, 12.696, 5.732], [8.049, 10.518, 13.614], [9.429, 1.008, 10.716], [4.289, 14.196, 9.962], [1.214, 4.532, 13.527], [4.514, 1.435, 7.262], [7.893, 2.942, 13.35], [11.142, 9.11, 13.302], [1.172, 12.782, 11.541]], "Se": [[7.927, 11.948, 6.404], [0.038, 2.893, 2.548], [4.122, 8.264, 1.906], [0.276, 0.222, 10.31], [11.4, 13.136, 8.987], [2.99, 4.961, 2.812], [3.714, 8.268, 10.622], [11.486, 5.28, 2.684], [7.284, 9.286, 1.106], [11.374, 0.812, 12.117], [10.343, 8.749, 11.099], [2.352, 6.6, 13.557], [5.849, 11.249, 3.505], [9.604, 1.364, 6.505], [11.257, 1.765, 1.36], [0.286, 13.972, 6.495], [14.317, 1.175, 13.669], [13.466, 8.081, 9.646], [10.515, 7.432, 0.459], [2.753, 6.116, 7.699], [0.512, 13.702, 2.458], [6.171, 12.002, 13.51], [13.362, 11.857, 11.998], [6.275, 6.522, 8.858], [4.224, 4.455, 10.88], [8.244, 13.351, 10.797], [6.009, 14.258, 8.296], [1.66, 10.13, 0.613], [11.654, 12.16, 5.182], [13.752, 5.192, 5.755], [14.39, 7.087, 2.128], [5.778, 6.695, 5.065], [8.173, 3.596, 2.8], [2.873, 1.428, 8.982], [5.921, 4.047, 14.16], [12.924, 10.418, 2.225], [9.355, 9.225, 4.021], [10.466, 9.789, 7.976], [13.447, 8.571, 13.16], [7.215, 10.22, 9.932], [2.475, 13.081, 13.529], [8.134, 2.969, 10.968], [3.308, 1.428, 1.064], [5.08, 0.779, 12.003], [9.732, 4.379, 13.881], [14.201, 10.824, 8.104], [8.013, 0.701, 14.165], [13.213, 4.56, 13.733], [12.724, 8.406, 5.668], [4.789, 9.681, 7.163]], "Si": [[8.151, 9.046, 11.673], [14.101, 8.989, 0.899], [12.661, 9.139, 7.839], [12.692, 13.747, 10.928], [6.888, 13.925, 12.537], [1.474, 0.104, 0.547], [4.08, 6.275, 9.532], [10.139, 3.766, 1.646], [13.254, 2.675, 0.632]], "Te": [[1.875, 3.504, 11.234], [5.622, 3.59, 6.539], [1.237, 3.17, 5.761], [6.798, 0.555, 4.526], [1.997, 11.063, 4.708], [3.132, 0.818, 5.121], [10.067, 5.531, 8.848], [10.413, 11.491, 14.085], [12.814, 2.451, 8.822], [9.672, 5.579, 6.086], [7.126, 6.853, 12.281], [12.715, 5.633, 9.379], [1.667, 8.358, 5.065], [11.534, 1.691, 4.825], [3.143, 11.847, 10.096], [9.031, 13.035, 2.503]]}}, "structure_relaxed_by_dft": {"cubic_cell_side_angstrom": 14.518, "positions_angstrom": {"Ge": [[5.183, 6.3, 2.77], [8.231, 11.454, 4.136], [2.239, 6.935, 1.497], [2.023, 3.362, 1.182], [6.293, 13.629, 2.273], [11.901, 4.328, 4.898], [12.996, 12.668, 7.22], [7.093, 5.318, 1.402], [3.955, 7.737, 6.22], [0.852, 11.37, 2.401], [11.039, 10.059, 5.584], [5.664, 8.761, 9.245], [4.912, 2.597, 4.258], [8.216, 7.284, 0.265], [10.456, 1.196, 8.602], [13.745, 1.723, 6.584], [5.755, 12.849, 5.792], [8.08, 10.598, 13.854], [9.555, 0.966, 10.855], [4.362, 14.228, 10.094], [1.267, 4.552, 13.608], [4.61, 1.376, 7.413], [7.959, 2.95, 13.448], [11.203, 9.273, 13.422], [1.124, 12.973, 11.594]], "Se": [[8.085, 12.147, 6.363], [0.15, 2.911, 2.602], [4.096, 8.299, 2.002], [0.189, 0.323, 10.4], [11.401, 13.259, 9.041], [3.02, 4.984, 2.776], [3.753, 8.3, 10.586], [11.589, 5.328, 2.679], [7.286, 9.275, 1.18], [11.433, 0.623, 12.309], [10.39, 9.02, 11.175], [2.381, 6.643, 13.674], [5.925, 11.341, 3.544], [8.989, 1.513, 7.001], [11.349, 1.826, 1.302], [0.251, 14.102, 6.707], [14.448, 1.167, 13.865], [13.483, 8.132, 9.654], [10.591, 7.43, 0.335], [2.835, 6.138, 7.676], [0.778, 13.76, 2.529], [6.208, 12.099, 13.729], [13.497, 11.942, 11.972], [6.351, 6.495, 8.926], [4.22, 4.486, 10.936], [8.326, 13.416, 11.036], [6.122, 14.311, 8.479], [1.708, 10.183, 0.507], [11.787, 12.319, 5.214], [13.874, 5.201, 5.857], [0.007, 7.203, 2.151], [5.811, 6.594, 5.018], [8.239, 3.667, 2.743], [2.933, 1.339, 9.101], [5.969, 4.094, 14.187], [13.118, 10.565, 2.151], [9.517, 9.442, 3.904], [10.54, 9.825, 7.896], [13.502, 8.579, 13.256], [7.202, 10.323, 10.098], [2.484, 13.204, 13.568], [8.204, 2.917, 11.09], [3.385, 1.448, 1.06], [5.132, 0.72, 12.146], [9.783, 4.426, 13.955], [14.27, 10.925, 8.11], [8.008, 0.75, 14.368], [13.382, 4.56, 13.873], [12.862, 8.509, 5.635], [5.108, 9.641, 7.118]], "Si": [[8.222, 9.191, 11.831], [14.24, 9.07, 0.829], [12.754, 9.216, 7.83], [12.73, 13.836, 10.925], [6.951, 14.017, 12.731], [1.553, 0.1, 0.552], [4.133, 6.289, 9.536], [10.244, 3.839, 1.614], [13.408, 2.701, 0.714]], "Te": [[1.897, 3.492, 11.31], [5.634, 3.584, 6.703], [1.224, 3.237, 5.959], [6.791, 0.654, 4.492], [2.061, 11.122, 4.687], [3.131, 0.802, 5.327], [10.089, 5.49, 8.728], [10.387, 11.511, 0.096], [12.775, 2.434, 8.909], [9.926, 5.645, 5.977], [7.179, 6.985, 12.41], [12.711, 5.66, 9.385], [1.635, 8.512, 5.334], [12.039, 1.731, 4.663], [3.103, 11.93, 10.218], [9.011, 13.268, 2.425]]}}, "run_times": ["melt and quench on a learned NEP in LAMMPS, and an anneal on PET-MAD-S 1.6, 6 runs (100 atoms): 767 to 1,126 s each on 4 vCPUs (AMD EPYC, Intel Xeon).", "r²SCAN+rVV10 relaxation in VASP, 6 runs (100 atoms): 243 to 1,997 s each on 16 vCPUs (AMD EPYC, Intel Xeon).", "r²SCAN response to a field in VASP, 4 runs (100 atoms): 1,184 to 3,206 s each on 16 vCPUs (AMD EPYC, Intel Xeon).", "r²SCAN+rVV10 force constants in VASP, 4 runs (100 atoms): 632 to 848 s each on 16 vCPUs (AMD EPYC, Intel Xeon).", "r²SCAN+rVV10 elastic constants in VASP, 6 runs (100 atoms): 619 to 1,487 s each on 16 vCPUs (AMD EPYC, Intel Xeon).", "HSE06 levels in VASP, 4 runs (100 atoms): 158 to 228 s each on 16 vCPUs (AMD EPYC).", "r²SCAN optical spectrum in VASP, 4 runs (100 atoms): 408 to 918 s each on 16 vCPUs (AMD EPYC, Intel Xeon)."]}